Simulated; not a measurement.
{"formula": "Li4Sr3Si2N6", "space_group": "C2/m", "property": "spin–orbit splittings at the band edges", "method": {"name": "r²SCAN with spin–orbit coupling", "program": "dft", "known_error": "In our tests on 11 semiconductors with no atom heavier than tellurium, r²SCAN's split-off energies were typically 5% under the measured ones (in Carrier and Wei, arXiv:cond-mat/0403409), while its gaps are usually too narrow, and its spin splittings have had only one test against measurement (Sakano et al., arXiv:1205.3005)."}, "notes": ["The bands, and so the gap, were made self-consistent with spin–orbit coupling, with no atom moved.", "The crystal has an inversion, which with time reversal keeps every level twofold, so no band's spins are split.", "Coordinates of k are in the reciprocal axes of the conventional cell.", "The remaining notes are on the crystal's structure and ground state.", "The gap in r²SCAN is typically 20 to 30% too narrow, by our tests."], "values": {"r²SCAN_gap_without_the_coupling_eV": 2.54, "r²SCAN_gap_with_the_coupling_eV": 2.54, "valence_top_at": "near k = (0.17, 1, −0.25)", "conduction_bottom_at": "zone-boundary point k = (0, 1, 0)", "valence_spin_splitting_meV": 0, "valence_spin_splitting_coefficient_α_eV_Å": 0, "conduction_spin_splitting_meV": 0, "conduction_spin_splitting_coefficient_α_eV_Å": 0}, "structure": {"cell": {"a": 6.116, "b": 9.649, "c": 6.193, "beta": 89.73}, "sites": [["Li", "8j", 0.1382, 0.324, 0.1206], ["Sr", "2a", 0, 0, 0], ["Sr", "4h", 0, 0.1919, 0.5], ["Si", "4i", 0.39, 0, 0.3277], ["N", "4i", 0.3185, 0, 0.6212], ["N", "8j", 0.1991, 0.3499, 0.7956]], "relaxed_in": "r²SCAN", "starting_structure": "a calculated one from the Materials Project"}, "ground_state": {"method": "r²SCAN", "program": "dft", "energy_above_hull_meV_per_atom": 0, "magnetic_order": "none"}, "notes_on_the_results": {"notes": ["Without the coupling, neither edge is a threefold level that lies clear of the other bands, so no split-off energy is given."]}, "run_times": {"this_property": ["r²SCAN+SOC single point with band energies (15 atoms, 48 k-points, with a search for the band edges over many further k-points): 11 s on 16 vCPUs (AMD EPYC)."]}}